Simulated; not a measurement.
{"formula": "Sr3AgGa2", "space_group": "Cmmm", "property": "electric field gradients and quadrupole couplings", "method": {"name": "r²SCAN", "program": "dft", "known_error": "In our tests on 74 crystals, 83 quadrupole couplings of various elements lay typically 10% from the measured ones, and within 25% four times in five, though small ones can be far off."}, "notes": ["The gradients are for atoms at rest. Vzz is the tensor's principal value of largest size. A coupling is the size of eQVzz/h, for the isotope's tabulated quadrupole moment Q (Stone, IAEA, INDC(NDS)-0833, 2021). A site's number counts its element's sites in the structure's order."], "caution": "Some of these results are doubtful; see the notes after them.", "structure": {"cell": {"a": 5.458, "b": 16.455, "c": 3.914}, "sites": [["Sr", "2a", 0, 0, 0], ["Sr", "4i", 0, 0.3343, 0], ["Ag", "2c", 0.5, 0, 0.5], ["Ga", "4j", 0, 0.1716, 0.5]], "relaxed_in": "r²SCAN", "starting_structure": "a guess, made by putting other elements into a known structure and scaling its cell"}, "values": {"sites": {"Sr1": {"Vzz_1e21_V_per_m2": 1.61, "asymmetry": 0.05, "isotope": "87Sr", "quadrupole_coupling_size_MHz": 11.9, "highest_NQR_line_MHz": 1.98}, "Sr2": {"Vzz_1e21_V_per_m2": 0.66, "asymmetry": 0.06, "isotope": "87Sr", "quadrupole_coupling_size_MHz": 4.86, "highest_NQR_line_MHz": 0.81}, "Ag": {"Vzz_1e21_V_per_m2": -1.2, "asymmetry": 0.15}, "Ga": {"Vzz_1e21_V_per_m2": -0.71, "asymmetry": 0.65, "Vzz_axis": "along b", "isotope": "69Ga", "quadrupole_coupling_size_MHz": 2.96, "highest_NQR_line_MHz": 1.58}}}, "ground_state": {"method": "r²SCAN", "program": "dft", "energy_above_hull_meV_per_atom": 91, "magnetic_order": "none"}, "notes_on_the_results": {"notes": ["At Ga, a coarser mesh of k-points changes the gradient by 9%.", "By Löwdin's projections, Ga's p orbital along the axis of Vzz holds 0.74 electrons, and the two across it 0.70 each on average. These counts move charge from anions to cations, so they compare only between sites with like neighbours, and to about 0.03 electron. In our tests an imbalance of under 0.2 electron followed the gradient poorly.", "At Sr1, Sr2 and Ag, a coarser mesh of k-points may change the gradient by up to a quarter, or by 0.04 × 10²¹ V/m² where it is small."]}, "run_times": {"this_property": ["r²SCAN single point with electric field gradients (6 atoms, 2,304 k-points): 12 s on 16 vCPUs (AMD EPYC).", "r²SCAN single point with electric field gradients (6 atoms, 1,080 k-points): 28 s on 4 vCPUs (AMD EPYC).", "r²SCAN single point (6 atoms, 486 k-points): 25 s on 4 vCPUs (AMD EPYC).", "Together these used 6.7 vCPU-minutes."]}}